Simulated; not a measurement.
{"formula": "Ba2Pt6SnGe", "space_group": "C2/m", "property": "optical response and colour of a metal", "method": {"name": "r²SCAN", "program": "dft", "known_error": "In our tests on 21 metals, its reflectance near 633 nm missed the measured one by 4 percentage points in the median, but by 19 to 28 in copper, TiN and AuAl₂, and in an earlier test by 38 in VN."}, "notes": ["The spectrum is that of independent particles, without local fields or spin–orbit coupling. The free electrons' damping isn't calculated, but taken as 0.1 eV. The transitions between bands are smeared by 0.1 eV, and their lifetimes, which would smooth peaks and dips, are left out.", "A reflectance is a flat surface's at normal incidence, and the colour is that of its mirror reflection in daylight. They and ε are means over polarisations. The film is free-standing and has that mean ε, and the sunlight is AM1.5G. The sphere is far smaller than the wavelength, and a value for a range is a mean over photon energy.", "The lowest plasmon is taken as the first energy at which ε₁ rises through zero with an ε₂ under 2, or under 5 if that zero is sharp. The strongest peak of energy loss can lie far higher. Over 8 eV ε₁ often grazes zero, so the plasmon can be many eV wide, and another zero could have counted. Its energy hasn't been tested against measurement."], "values": {"unscreened_plasma_energy_of_free_electrons_eV": 3.32, "least_unscreened_plasma_energy_over_polarisations_eV": 2.8, "polarisation_of_plasmon_and_onset": "in the direction in which the crystal conducts best", "lowest_plasmon_eV": 11.46, "interband_onset_eV": null, "reflectance_percent": {"450 nm": 54, "550 nm": 54, "633 nm": 54, "650 nm": 54}, "permittivity_at_633_nm": {"ε1": 0.32, "ε2": 20}, "interband_ε2": {"0.5 eV": 46, "0.75 eV": 40, "1 eV": 29, "1.25 eV": 22, "1.5 eV": 22, "2 eV": 19, "3 eV": 11, "5 eV": 5.4}, "colour_CIELAB": {"L*": 78, "a*": 0, "b*": 0, "C*": 0}, "sunlight_absorbed_by_an_opaque_piece_percent": 45, "daylight_through_a_10_nm_film_percent": 24, "width_of_hyperbolic_range_eV": 0.0, "absorption_of_a_small_sphere_in_water_um2_per_um3": {"400 to 700 nm": 17, "700 to 1350 nm": 5.8}, "mean_interband_ε2_from_800_to_2500_nm": 31}, "structure": {"cell": {"a": 12.47, "b": 5.665, "c": 8.553, "beta": 130.53}, "sites": [["Ba", "4i", 0.2482, 0, 0.8057], ["Pt", "4i", 0.2526, 0, 0.378], ["Pt", "8j", 0.0342, 0.251, 0.2931], ["Sn", "2a", 0, 0, 0], ["Ge", "2d", 0, 0.5, 0.5]], "relaxed_in": "r²SCAN", "starting_structure": "a calculated one from the Alexandria database"}, "ground_state": {"method": "r²SCAN", "program": "dft", "energy_above_hull_meV_per_atom": 24, "magnetic_order": "none"}, "notes_on_the_results": {"notes": ["The free electrons' plasma energy is 3.32 eV (3.8 along b, 3.3 perpendicular to the bc plane and 2.8 along c). The plasmon is given for light polarised in the direction in which the crystal conducts best. That polarisation's ε₁ first rises through zero at 0.93 eV, but with an ε₂ of 28 that is too damped to count as a plasmon. The lowest zero that is sharp, or has little loss, is the plasmon at 11.46 eV.", "Up to 8 eV, the mean ε₂ of the transitions between bands has a local peak of 48 at 0.6 eV. For light polarised in the direction in which the crystal conducts best, the ε₂ of the transitions between bands is already over 1 at 0.3 eV, the lowest energy that is looked at, so no onset is given. A clear window, in which it stays under 1 just above the plasmon, is looked for only where the plasmon lies under 5 eV.", "At 633 nm, by axis, ε is −1.4 + 19i along b, −0.82 + 20i at 3° from c and 3.2 + 21i nearly perpendicular to the bc plane. Depending on the polarisation, the reflectance runs from 52 to 54%, a contrast of 3 points by the unrounded values.", "The absorption of a small sphere of it in water has no strong, clear peak between 0.5 and 5 eV, but rises to 68 μm² per μm³ by 5 eV. The sphere's plasmon needs ε₁ near −3.5 and a small ε₂.", "From 4.53 eV to 5.78 eV, ε₁ is negative for one polarisation and positive for another, and that is the widest of several such stretches. But to count as hyperbolic it has to be larger in size than ε₂ in both, and no such range is 0.05 eV wide. Within that stretch it comes nearest at 5.16 eV, where ε is −0.50 + 5.0i along b and 0.65 + 5.3i perpendicular to the bc plane."]}, "run_times": {"this_property": ["r²SCAN single point with independent-particle optics (10 atoms, 288 k-points, 144-point k-mesh for the optics, 184 bands, k·p interpolation between the k-points): 59 s on 16 vCPUs (AMD EPYC)."]}}